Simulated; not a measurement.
{"formula": "Ag3InF6", "space_group": "R-3c", "property": "relaxed structure and formation energy", "method": {"name": "r²SCAN", "program": "dft", "known_error": "On oxides and halides in our tests, it missed measured formation enthalpies by 0.07 eV per atom and volumes by 1% on average. Its competing phases and elements may have used any of our builds. Put on one zero, their energies agreed within 0.13 meV per atom in nine of ten, but about one magnetic run in fifty ended in another state."}, "notes": ["A learned potential took the relaxation's first steps, and DFT finished it. No distortion of lower symmetry was looked for, except any that an order of spins or orbitals brings, so the crystal may be unstable against one.", "The hull is built from a list of measured and predicted phases of these elements, in the same method. Most of those were relaxed by a learned potential and then loosely by DFT, which in a few left the potential's cell as it was.", "In our tests the cohesive energies of 22 transition metals missed by 0.4 eV per atom on average, and a compound carries its elements' errors in proportion.", "The formation energy is relative to fcc Ag, tetragonal In and F₂ molecules.", "r²SCAN puts Cu's and Ag's filled d levels too high, so such a compound's gap is typically 1 to 2 eV too narrow, and can close."], "caution": "Some of these results are doubtful; see the notes after them.", "structure": {"cell": {"a": 9.885, "c": 11.157}, "sites": [["Ag", "18e", 0.2243, 0, 0.25], ["In", "6b", 0, 0, 0], ["F", "36f", -0.0033, 0.1652, 0.6138]], "relaxed_in": "r²SCAN", "before_relaxation": {"source": "a calculated one from the Open Quantum Materials Database", "space_group": "R-3c", "cell": {"a": 9.789, "c": 10.963}, "sites": [["Ag", "18e", 0.2272, 0, 0.25], ["In", "6b", 0, 0, 0], ["F", "36f", 0.0057, 0.1722, 0.616]]}}, "values": {"formation_energy_eV_per_atom": -1.805, "energy_above_hull_meV_per_atom": 33, "cohesive_energy_eV_per_atom": 3.43, "band_gap_eV": 1.33, "gap_is_direct": true, "least_direct_gap_eV": 1.33, "density_g_per_cm3": 5.83, "volume_Å3_per_atom": 15.74, "magnetic_order": "none", "dimensions_of_bonding": 3, "is_polar": false, "nearest_neighbours_Å": {"In–F": 2.08, "Ag–F": 2.39}, "neighbours": {"Ag": "6 F (2 at 2.39, 2 at 2.49 and 2 at 2.53 Å) [distorted AgF₆ trigonal prism]", "In": "6 F at 2.08 Å [InF₆ octahedron, angles 87 to 93°]", "F": "1 In at 2.08 Å and 3 Ag (1 at 2.39, 1 at 2.49 and 1 at 2.53 Å)"}, "shortest_distances_of_other_pairs_Å": {"Ag–Ag": 3.44, "Ag–In": 3.56}, "lowest_mixture_of_other_formulas": [{"formula": "Ag2InF5", "space_group": "Pnma", "share_of_atoms": 0.8, "formation_energy_eV_per_atom": -2.009, "structure_is_from": "Alexandria"}, {"formula": "AgF", "space_group": "P6_3/mmc", "share_of_atoms": 0.2, "formation_energy_eV_per_atom": -1.159, "structure_is_from": "our own calculations"}], "energy_above_that_mixture_meV_per_atom": 33}, "notes_on_the_results": {"notes": ["In a separate calculation of its elastic constants at 0 K, a strain lowered the structure's energy, so it came out mechanically unstable. These values are for it undistorted.", "Through its 6 F, Ag shares edges with 4 Ag and 2 In, and corners with 4 Ag (Ag–F–Ag 125°) and 2 In. Through its 6 F, In shares edges with 6 Ag, and corners with 6 Ag.", "Another structure of this formula, one from the Materials Project in space group P2_1/c, lies 20 meV per atom below the crystal. That structure has a formation energy of −1.826 eV per atom and 14.8 Å³ per atom, and is listed with 20 atoms in its primitive cell. On its own mesh of k-points, that structure's gap is 1.2 eV in r²SCAN.", "The AgF in the mixture lies 20 meV per atom below a measured form, which is in space group Fm-3m (COD 9008598).", "No moments survive from a start with parallel spins.", "The band gap is direct, at Γ."]}, "run_times": {"relaxation_and_ground_state": ["The learned potential PET-MAD, first guess at the structure, which DFT may not use (20 atoms): 15 s on 4 vCPUs (AMD EPYC).", "r²SCAN single point, 2 runs (20 atoms): 15 s (32 k-points, spin-polarised) and 17 s (128 k-points) on 4 vCPUs (AMD EPYC).", "r²SCAN relaxation (20 atoms, 32 k-points, 6 steps): 19 s on 4 vCPUs (AMD EPYC).", "r²SCAN single point with band energies (20 atoms, 32 k-points, bands at 42 k-points): 8 s on 16 vCPUs (AMD EPYC).", "r²SCAN single point with band energies (20 atoms, 32 k-points, bands at 3 k-points): 10 s on 4 vCPUs (AMD EPYC).", "Together these used 7.2 vCPU-minutes."]}}